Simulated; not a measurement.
{"formula": "BaSr(CN2)I2", "space_group": "Cm", "property": "effective masses", "method": {"name": "r²SCAN+rVV10 without spin–orbit coupling or phonons, as the bare bands' conductivity masses, averaged over each edge's carriers at 300 K", "program": "The DFT code and BoltzTraP2 26.3.1", "known_error": "In our tests against HSE06 with spin–orbit coupling, r²SCAN's mean masses were 8% off for the electrons of 12 semiconductors and 13% off for the holes of nine, which were mostly too light."}, "notes": ["A carrier's mass is the harmonic mean over directions.", "The distance to the next band is the least at one k-point, among the states within 0.1 eV of the edge.", "Spin–orbit coupling on its heavy atoms can change the masses markedly.", "Coordinates of k are in the reciprocal axes of the conventional cell.", "The remaining notes are on the crystal's structure and ground state.", "The gap in r²SCAN+rVV10 is typically 20 to 30% too narrow, by our tests."], "structure": {"cell": {"a": 10.506, "b": 4.608, "c": 8.066, "beta": 95.81}, "sites": [["Ba", "2a", 0, 0, 0], ["Sr", "2a", 0.3539, 0, 0.6161], ["C", "2a", 0.6725, 0, 0.7977], ["N", "2a", 0.5619, 0, 0.8364], ["N", "2a", 0.783, 0, 0.7584], ["I", "2a", 0.0455, 0, 0.474], ["I", "2a", 0.3087, 0, 0.1688]], "relaxed_in": "r²SCAN+rVV10", "starting_structure": "a calculated one from the Open Quantum Materials Database"}, "values": {"electron_mass_mₑ": 0.84, "electron_masses_by_direction_mₑ": {"along b": 0.54, "along c": 0.79, "normal to the bc plane": 2.3}, "electron_density_of_states_mass_mₑ": 1.0, "effective_density_of_conduction_states_at_300_K_per_cm3": 2.6e+19, "conduction_bottom_at": "zone-boundary point k = (1, 0, 0)", "distance_to_the_next_conduction_band_eV": 0.45, "hole_mass_mₑ": 1.2, "hole_masses_by_direction_mₑ": {"at 10° from [10−1]": 0.6, "at 25° from [101]": 2.1, "along b": 2.6}, "hole_density_of_states_mass_mₑ": 1.4, "effective_density_of_valence_states_at_300_K_per_cm3": 4.1e+19, "valence_top_at": "zone-boundary point k = (1, 0, −0.5)", "distance_to_the_next_valence_band_eV": 0.2}, "ground_state": {"method": "r²SCAN+rVV10", "program": "dft", "energy_above_hull_meV_per_atom": 48, "magnetic_order": "none"}, "run_times": {"this_property": ["r²SCAN+rVV10 single point with band energies (7 atoms, 60 k-points, bands at 85 k-points): 27 s on 4 vCPUs (Intel Xeon).", "r²SCAN+rVV10 single point with band energies, 4 runs (7 atoms, 60 k-points): from 10 s (bands at 261 k-points) to 16 s (bands at 302 k-points) on 16 vCPUs (Intel Xeon), summing to 52 s.", "BoltzTraP2, band interpolation and Boltzmann transport (7 atoms, 4 bands, 608 irreducible k-points): 6 s on 4 vCPUs (AMD EPYC).", "Together these used 16 vCPU-minutes."]}}